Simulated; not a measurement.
{"formula": "CaV2O6", "space_group": "C2/m", "property": "point defect", "of": {"defect": "O vacancy", "site": ["O", "4i", 0.0901, 0, 0.7282]}, "method": {"name": "r²SCAN supercell at one k-point, searched from several starting structures in PBEsol, corrected for its size, and set against HSE06's band edges", "program": "VASP 6.6.1, with our DFT code for the band edges and the permittivity, our DFT code for the search for higher spins, and pydefect 0.10.1 for the correction", "known_error": "Seven anion vacancies' levels were 0.6 eV from measured ones on average; formation energies were 0.5 eV off for Schottky and Frenkel pairs, nearly all in halides, and a like calculation of neutral oxygen vacancies was 0.8 eV off."}, "notes": ["The remaining notes are on the crystal's structure and ground state.", "A crystal with this formula and space group has been made, but this one began from another, predicted structure, and needn't have the same arrangement of atoms.", "In our tests on thirteen oxides of pentavalent V, the gap in r²SCAN was from 13% narrower than the measured one to 30% wider, and more often wider."], "caution": "Some of these results are doubtful; see the notes after them.", "structure": {"cell": {"a": 10.111, "b": 3.636, "c": 7.131, "beta": 103.51}, "sites": [["Ca", "2a", 0, 0, 0], ["V", "4i", 0.2362, 0, 0.6712], ["O", "4i", 0.0901, 0, 0.7282], ["O", "4i", 0.246, 0, 0.3964], ["O", "4i", 0.36, 0, 0.874]], "relaxed_in": "r²SCAN", "starting_structure": "a calculated one from the Alexandria database"}, "values": {"host_band_gap_eV": 4.51, "stable_charges": [2, 1, 0], "further_charges_may_be_stable": true, "transition_levels": [{"charges": "+2/+1", "above_valence_band_eV": null, "below_conduction_band_eV": null}, {"charges": "+1/0", "above_valence_band_eV": 3.28, "below_conduction_band_eV": 1.22}], "formation_energy_with_fermi_level_at_valence_band_top_eV": {"+2": null, "+1": -0.85, "0": 2.43}, "formation_energy_with_fermi_level_in_mid_gap_eV": null, "growth_for_these_energies": {"favours_the_defect": "most", "chemical_potentials_from_elements_at_0_K_eV": {"O": -1.69}, "in_equilibrium_with": ["solid Ca₂V₂O₇ from the Materials Project", "solid V₆O₁₃ from the Materials Project"]}, "opposite_growth": {"chemical_potentials_from_elements_at_0_K_eV": {"O": -1.1}, "in_equilibrium_with": ["O₂ gas at 1000 K and 1 bar"], "adds_to_formation_energy_eV": 0.59}, "unpaired_electrons": {"+2": 0, "+1": 1, "0": 2}}, "ground_state": {"method": "r²SCAN", "program": "our DFT code", "energy_above_hull_meV_per_atom": 0, "magnetic_order": "none"}, "notes_on_the_results": {"notes": ["Charges from +2 to 0 were calculated, in a supercell of 54 atoms whose images lie 9.5 Å apart. There, at one mean-value k-point, away from Γ, VASP relaxed seven defect structures with PBEsol, and then, with r²SCAN, the best at each charge that the defect held. A relaxation stops, often at its first step in the second functional, once it is predicted to gain under 4 meV more in the first or 8 meV in the second, and that gain is counted. One that runs out of steps may have up to 50 meV left. The size correction (after Kumagai and Oba) uses a static permittivity of 7.4 to 17.5 by axis. Of three sites it is on the one that is lowest at a charge of +2, by 0.54 and 0.63 eV in PBEsol. Its other charges were started only there, and on another site its levels may differ.", "Aligned by the mean electrostatic potential, HSE06's valence-band top lies 0.72 eV below r²SCAN's, and its conduction-band bottom 0.63 eV above r²SCAN's, whose gap is 3.16 eV with the supercell's settings. Unless it is said below, a deep level stays put while those edges move, so its depth changes by that edge's shift.", "At a charge of +2, its nearest V (at first 1.62 Å away) moves about 0.5 Å outwards. At a charge of +1, with one unpaired electron and 89% of the atoms' spin on one V, its nearest V (at first 1.62 Å away) moves about 0.45 Å outwards. At a charge of 0, with two unpaired electrons and 84% of the atoms' spin on one V, its nearest V (at first 1.62 Å away) moves about 0.25 Å outwards.", "Where a closed shell's last filled and first empty orbitals lay close in energy and were at least partly localised, our DFT code relaxed it in r²SCAN both without spin and as a triplet. For the charge of 0, where they lay 0.21 eV apart, the triplet was then relaxed in VASP too, and there it lies 0.65 eV lower than the closed shell, and so takes its place. No state with opposed spins and no net moment was sought.", "No run was made at a negative charge, since the search stops where PBEsol shows no level of the defect's own for more electrons, so such a state isn't ruled out.", "O₂ is taken as no richer than at 1000 K and 1 bar, and all else is at 0 K. With the Fermi level near enough to the valence-band top its energy is below zero, so it would form until it had pushed the Fermi level back.", "Each charge's spin was chosen at a k-point that splits degenerate levels, and in PBEsol unless another came close there or a triplet was run as above, so a higher one may be the true one. In such a compound of V, HSE06's gap may be too wide as well as too narrow, and the levels' depths err with it. The edges' error also passes into the formation energies of charged states, and of those with a shallow or localised carrier.", "At one or more charges, the potentials at the distant atoms, on which the correction for the supercell's size is aligned, disagree among themselves. So that correction is unusually uncertain there, and the values that it's likeliest to spoil aren't given."]}, "run_times": {"this_property": ["Our DFT code, r²SCAN single point (9 atoms, 100 k-points): 7 s on 4 vCPUs (AMD EPYC).", "Our DFT code, HSE06 single point with band energies (9 atoms, 50 k-points, bands at 4 k-points): 43 s on 16 vCPUs (AMD EPYC).", "Our DFT code, r²SCAN single point with band energies (9 atoms, 162 k-points, bands at 4 k-points): 7 s on 4 vCPUs (AMD EPYC).", "Our DFT code, r²SCAN DFPT Γ-point phonons, permittivity and Born charges with their ground state (9 atoms, 100 k-points, further k-points of its own for the field's response): 17 s on 16 vCPUs (AMD EPYC).", "pydefect, finite-size charge corrections, 10 runs: 2 s each on 4 vCPUs, summing to 20 s.", "Our DFT code, r²SCAN relaxation of a supercell's atoms, to compare its spins, 2 runs (53 atoms, 1 k-point): 56 s (3 steps) and 7.2 min (spin-polarised, 7 steps) on 4 vCPUs (Intel Xeon).", "Its runs, timed or not, include those on the perfect crystal, and any on an element, but not those behind its hull of competing phases."]}}